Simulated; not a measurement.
{"formula": "Zr2Rh5GaB2", "space_group": "P4/mbm", "property": "relaxed structure and formation energy", "method": {"name": "r²SCAN", "program": "dft", "known_error": "On alloys and other crystals with few anions or none in our tests, it missed measured formation enthalpies by 0.05 eV per atom and volumes by 1.5% on average. Its competing phases and elements may have used any of our builds. Put on one zero, their energies agreed within 0.13 meV per atom in nine of ten, but about one magnetic run in fifty ended in another state."}, "notes": ["A learned potential took the relaxation's first steps, and DFT finished it. No distortion of lower symmetry was looked for, except any that an order of spins or orbitals brings, so the crystal may be unstable against one.", "The hull is built from a list of measured and predicted phases of these elements, in the same method. Most of those were relaxed by a learned potential and then loosely by DFT, which in a few left the potential's cell as it was.", "In our tests the cohesive energies of 22 transition metals missed by 0.4 eV per atom on average, and a compound carries its elements' errors in proportion.", "The states at the Fermi level are averaged over about 0.1 eV.", "A label such as Rh1 counts that element's sites, in the structure's order.", "Our list of phases has no other structure of this formula, so none was compared."], "values": {"formation_energy_eV_per_atom": -0.872, "energy_above_hull_meV_per_atom": 15, "cohesive_energy_eV_per_atom": 6.25, "band_gap_eV": 0.0, "states_at_fermi_level_per_eV_per_atom": 0.36, "unenhanced_sommerfeld_coefficient_mJ_per_K2_per_mol_of_atoms": 0.85, "density_g_per_cm3": 9.73, "volume_Å3_per_atom": 13.45, "magnetic_order": "none", "dimensions_of_bonding": 3, "is_polar": false, "nearest_neighbours_Å": {"Rh–B": 2.22, "Zr–B": 2.61, "Rh–Ga": 2.63}, "neighbours": {"Zr": "3 B (1 at 2.61 and 2 at 2.78 Å), 10 Rh (2 at 2.78, 4 at 2.85 and 4 at 2.94 Å) and 2 Zr at 3.19 Å", "Rh1": "4 B at 2.26 Å, 4 Rh at 2.68 Å and 4 Zr at 2.78 Å", "Rh2": "2 B at 2.22 Å (92° apart), 2 Ga at 2.63 Å, 4 Rh (1 at 2.68, 1 at 2.76 and 2 at 2.96 Å) and 4 Zr (2 at 2.85 and 2 at 2.94 Å)", "Ga": "8 Rh at 2.63 Å [cube]", "B": "6 Rh (4 at 2.22 and 2 at 2.26 Å) and 3 Zr (1 at 2.61 and 2 at 2.78 Å)"}, "shortest_distances_of_other_pairs_Å": {"Ga–Ga": 3.19, "Zr–Ga": 3.39}, "lowest_mixture_of_other_formulas": [{"formula": "Zr2Rh6B", "space_group": "Fm-3m", "share_of_atoms": 0.6, "formation_energy_eV_per_atom": -0.882, "structure_is_by_analogy": true}, {"formula": "ZrB2", "space_group": "P6/mmm", "share_of_atoms": 0.2, "formation_energy_eV_per_atom": -1.063, "structure_is_from": "the Materials Project"}, {"formula": "RhGa", "space_group": "Pm-3m", "share_of_atoms": 0.2, "formation_energy_eV_per_atom": -0.727, "structure_is_from": "the Materials Project"}], "energy_above_that_mixture_meV_per_atom": 15}, "structure": {"cell": {"a": 9.179, "c": 3.192}, "sites": [["Zr", "4g", 0.1754, 0.6754, 0], ["Rh", "2c", 0, 0.5, 0.5], ["Rh", "8j", 0.0705, 0.2171, 0.5], ["Ga", "2a", 0, 0, 0], ["B", "4g", 0.3768, 0.8768, 0]], "relaxed_in": "r²SCAN", "before_relaxation": {"source": "a calculated one from the Alexandria database", "space_group": "P4/mbm", "cell": {"a": 9.269, "c": 3.207}, "sites": [["Zr", "4g", 0.1755, 0.6755, 0], ["Rh", "2c", 0, 0.5, 0.5], ["Rh", "8j", 0.0701, 0.2171, 0.5], ["Ga", "2a", 0, 0, 0], ["B", "4g", 0.3767, 0.8767, 0]]}}, "notes_on_the_results": {"notes": ["The formation energy is relative to ω-Zr (lower in r²SCAN than its usual form), fcc Rh, α-Ga and α-rhombohedral B.", "No lower state came from starting with parallel or opposed spins."]}, "run_times": {"relaxation_and_ground_state": ["The learned potential PET-MAD, first guess at the structure, which DFT may not use (20 atoms): 12 s on 4 vCPUs (AMD EPYC).", "r²SCAN single point, 6 runs (20 atoms): from 20 s (32 k-points, spin-polarised) to 65 s (112 k-points, spin-polarised, light settings) on 4 vCPUs (Intel Xeon), summing to 3.9 min.", "r²SCAN single point, 6 runs: from 13 s (20 atoms, 324 k-points) to 52 s (40 atoms, 72 k-points, spin-polarised, light settings) on 16 vCPUs (Intel Xeon), summing to 3.0 min.", "r²SCAN relaxation, 2 runs (20 atoms): 8 s (324 k-points, 4 steps) and 21 s (144 k-points, 5 steps) on 16 vCPUs.", "r²SCAN single point with band energies (20 atoms, 162 k-points, bands at 108 k-points): 14 s on 16 vCPUs (Intel Xeon).", "Together these used 75 vCPU-minutes."]}}